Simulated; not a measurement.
{"material": "amorphous Hf₅₆La₄₄ oxynitride with 24% N", "family": "amorphous high-κ oxides", "design": {"base": "Hf", "second": "La", "second_percent": 44, "third": null, "third_percent": 0, "fourth": null, "fourth_percent": 0, "nitrogen": 24}, "nominal_atomic_percent": {"Hf": 21.63, "La": 16.99, "N": 14.73, "O": 46.65}, "method": "One cell of this glass, which learned potentials quenched from the melt and DFT then relaxed. One cell's values scatter about the glass's. Springs kept the hot anions from pairing. So fast a quench leaves more disorder than a real glass has, and the composition may really crystallise or unmix. VASP then calculated the cells in r²SCAN+rVV10 at one k-point, without spin. A cell counts as relaxed if no force is over 0.15 eV/Å. A learned potential proposes how the ions follow a strain or a field, and directions in which it slides are pinned. That can leave one cell's modulus a fifth too high. The moduli are Voigt's averages, an upper bound. Neighbours are counted within 1.32 times the cation's usual distance to its three nearest anions, and their means are over the cations. The mean bond length averages each kind of bond's median. The formation energy is from the elements' crystals and molecules, whose runs had their own cutoff and k-meshes, with no correction. The electrons' responses are plain r²SCAN's. The spectrum is of independent electrons on a finer mesh, with the empty bands raised by HSE06's shift. Tauc's line is fitted where α is 30,000 to 200,000 per cm, and no gap is given where it ends well below the cells' lowest transitions. The index is at 633 nm, from ε∞ in a finite field, with that spectrum's dispersion.", "check_against_measurements": {"summary": "Against measurements on dense films and bulk glasses of oxides and oxynitrides, this method's mean error, and its root-mean-square error in a change, were: density 1% low and 5% (45 cases); Young's modulus 18% low and 21% (29 cases); index 1% high and 3% (34 cases); dielectric constant κ 3% low and 37% (76 cases); Tauc gap 13% low and 23% (31 cases, and 1 with no value). Over amorphous materials of all sorts, they were 1% high and 2% for 50 bond lengths, and 1% high and 13% for 53 coordination numbers. No formation energy or thermal conductivity was compared.", "properties": {"density": {"bar": "met", "least_change_taken_as_resolved": "12%"}, "Young's modulus": {"bar": "missed, with an error in a change of 21% (23% among films), against a bar of 11% and 64% for predicting no change", "least_change_taken_as_resolved": "26%"}, "refractive index": {"bar": "missed, with an error in a change of 4.1% among films, against a bar of 3.5% and 19% for predicting no change", "least_change_taken_as_resolved": "7%"}, "dielectric constant κ": {"bar": "missed, with an error in a change of 37% (45% among films), against a bar of 15% and 90% for predicting no change", "least_change_taken_as_resolved": "57%"}, "Tauc gap": {"bar": "missed, with an error in a change of 23%, against a bar of 9% and 39% for predicting no change", "least_change_taken_as_resolved": "26%"}, "mean bond length": {"bar": "missed, with an error in a change of 2.7% among films, against a bar of 2% and 22% for predicting no change", "least_change_taken_as_resolved": "4%"}, "mean coordination number": {"bar": "missed, with an error in a change of 13% (15% among films), against a bar of 10% and 69% for predicting no change", "least_change_taken_as_resolved": "17%"}}}, "known_limit": "In the comparison with measurements, five of nine films with much La or Zr had a calculated κ of 1.6 to 1.8 times the measured one, though two of LaLuO₃ had a third too little. So a rise in κ that comes from adding either may not be real.", "atoms_in_the_cell": {"Hf": 22, "La": 17, "N": 15, "O": 47}, "density_g_per_cm3": 7.963, "youngs_modulus_gpa": 109.432, "mean_coordination": 6.231, "mean_bond_length_angstrom": 2.29, "formation_energy_ev_per_atom": -3.212, "bulk_modulus_gpa": 101.179, "shear_modulus_gpa": 41.46, "failures": [], "structure_from_the_learned_potential": {"cubic_cell_side_angstrom": 11.496, "positions_angstrom": {"Hf": [[0.711, 9.217, 7.425], [3.137, 8.928, 4.875], [10.398, 0.848, 8.827], [5.785, 8.255, 6.511], [1.792, 3.392, 8.041], [3.885, 1.657, 9.444], [1.553, 0.517, 0.448], [1.539, 4.352, 4.602], [6.445, 0.08, 4.742], [6.021, 4.146, 8.709], [3.852, 11.141, 7.0], [3.456, 9.531, 9.822], [11.454, 8.089, 4.476], [5.963, 5.471, 0.26], [0.813, 10.87, 3.347], [0.566, 6.715, 10.196], [9.384, 7.842, 7.598], [7.294, 5.349, 5.879], [1.229, 0.993, 6.052], [9.9, 10.812, 5.676], [10.073, 5.438, 4.612], [6.622, 7.123, 9.318]], "La": [[2.573, 7.877, 1.11], [9.33, 2.558, 5.855], [6.898, 11.495, 8.393], [10.638, 2.075, 2.659], [9.012, 6.622, 0.73], [3.07, 3.926, 0.888], [4.855, 6.198, 3.494], [3.419, 6.33, 8.022], [0.147, 3.457, 10.882], [8.18, 8.789, 3.545], [6.996, 3.294, 2.98], [6.621, 9.594, 0.516], [9.426, 4.759, 8.737], [7.642, 2.306, 11.126], [4.334, 2.729, 5.708], [4.718, 0.414, 1.776], [10.6, 9.94, 11.384]], "N": [[10.47, 8.912, 6.181], [11.09, 3.669, 4.426], [11.172, 8.08, 8.757], [2.805, 1.426, 7.512], [4.528, 11.149, 9.019], [11.136, 0.662, 4.696], [4.94, 9.836, 5.613], [2.231, 10.848, 5.336], [7.333, 4.615, 10.226], [8.386, 4.355, 4.488], [11.393, 11.41, 1.605], [5.643, 0.795, 6.516], [6.807, 7.355, 11.284], [9.347, 6.074, 6.504], [2.286, 2.974, 9.95]], "O": [[2.495, 11.363, 2.222], [5.329, 1.537, 3.714], [6.519, 0.348, 0.13], [5.893, 2.177, 9.334], [2.278, 4.658, 6.429], [1.544, 5.469, 0.143], [8.8, 8.932, 1.164], [3.853, 8.211, 3.15], [0.045, 7.864, 0.295], [6.102, 6.039, 7.503], [1.852, 10.23, 10.907], [6.993, 5.655, 2.029], [9.841, 7.071, 3.408], [8.029, 1.389, 4.345], [4.103, 3.782, 8.03], [0.059, 2.364, 7.476], [4.975, 8.236, 8.558], [3.019, 4.602, 3.282], [5.696, 4.482, 4.905], [3.514, 1.179, 11.443], [9.084, 11.157, 9.769], [10.397, 9.777, 3.779], [4.994, 5.695, 9.803], [0.584, 6.165, 4.392], [4.324, 9.261, 0.148], [4.09, 7.28, 5.869], [8.859, 2.907, 1.484], [7.535, 3.811, 7.303], [6.407, 10.41, 2.882], [9.588, 2.557, 9.562], [1.098, 2.476, 1.256], [1.387, 8.904, 3.324], [2.458, 7.579, 9.946], [9.03, 0.593, 7.153], [11.482, 11.14, 7.404], [1.509, 8.104, 5.911], [7.456, 8.694, 7.771], [4.22, 6.072, 1.164], [2.127, 2.375, 4.888], [6.82, 7.25, 5.04], [8.643, 6.901, 9.242], [5.568, 3.462, 0.898], [0.155, 0.84, 10.385], [7.966, 10.272, 5.301], [0.721, 5.035, 8.837], [2.649, 9.578, 7.896], [10.4, 5.486, 10.784]]}}, "structure_relaxed_by_dft": {"cubic_cell_side_angstrom": 11.478, "positions_angstrom": {"Hf": [[0.721, 9.211, 7.443], [3.108, 8.911, 4.898], [10.345, 0.822, 8.817], [5.78, 8.249, 6.497], [1.77, 3.361, 8.043], [3.88, 1.683, 9.445], [1.555, 0.535, 0.415], [1.55, 4.316, 4.597], [6.433, 0.06, 4.684], [5.997, 4.16, 8.698], [3.841, 11.14, 6.984], [3.522, 9.509, 9.796], [11.432, 8.031, 4.5], [5.881, 5.561, 0.272], [0.742, 10.814, 3.325], [0.632, 6.692, 10.221], [9.385, 7.834, 7.606], [7.264, 5.334, 5.861], [1.197, 0.982, 6.044], [9.857, 10.759, 5.661], [10.052, 5.402, 4.602], [6.635, 7.104, 9.285]], "La": [[2.61, 8.066, 1.144], [9.289, 2.53, 5.844], [6.894, 0.038, 8.309], [10.58, 2.06, 2.655], [8.966, 6.587, 0.661], [3.071, 3.903, 0.942], [4.837, 6.216, 3.494], [3.38, 6.317, 8.004], [0.114, 3.444, 10.896], [8.143, 8.723, 3.489], [6.964, 3.283, 2.956], [6.811, 9.723, 0.334], [9.42, 4.758, 8.702], [7.62, 2.365, 11.104], [4.304, 2.722, 5.654], [4.661, 0.235, 1.784], [10.651, 9.889, 11.301]], "N": [[10.48, 8.887, 6.197], [11.075, 3.624, 4.465], [11.164, 8.109, 8.805], [2.787, 1.43, 7.467], [4.531, 11.175, 9.001], [11.083, 0.644, 4.68], [4.928, 9.831, 5.611], [2.203, 10.819, 5.346], [7.316, 4.699, 10.175], [8.361, 4.33, 4.476], [11.34, 11.394, 1.586], [5.635, 0.819, 6.46], [6.788, 7.407, 11.24], [9.331, 6.061, 6.495], [2.172, 2.839, 9.952]], "O": [[2.431, 11.206, 2.158], [5.306, 1.496, 3.671], [6.514, 0.492, 0.289], [5.907, 2.194, 9.339], [2.348, 4.59, 6.403], [1.519, 5.353, 0.118], [8.834, 8.901, 1.127], [3.865, 8.258, 3.164], [0.168, 7.862, 0.331], [6.06, 6.025, 7.48], [1.902, 10.198, 10.892], [6.941, 5.748, 2.033], [9.85, 7.029, 3.39], [8.026, 1.361, 4.296], [4.046, 3.722, 8.144], [0.019, 2.348, 7.513], [4.981, 8.253, 8.552], [3.057, 4.551, 3.295], [5.689, 4.467, 4.878], [3.53, 1.221, 11.476], [8.983, 11.12, 9.773], [10.375, 9.723, 3.8], [4.956, 5.707, 9.791], [0.592, 6.113, 4.432], [4.419, 9.399, 0.164], [4.082, 7.281, 5.871], [8.874, 3.018, 1.455], [7.509, 3.812, 7.292], [6.453, 10.333, 2.84], [9.543, 2.534, 9.54], [1.083, 2.454, 1.277], [1.378, 8.853, 3.356], [2.503, 7.571, 9.933], [8.995, 0.558, 7.143], [11.443, 11.125, 7.395], [1.505, 8.054, 5.947], [7.455, 8.665, 7.777], [4.156, 6.135, 1.174], [2.109, 2.329, 4.837], [6.797, 7.229, 5.022], [8.671, 6.897, 9.255], [5.566, 3.574, 0.878], [0.104, 0.712, 10.369], [7.926, 10.211, 5.284], [0.834, 5.081, 8.795], [2.665, 9.573, 7.888], [10.414, 5.492, 10.732]]}}, "run_times": ["melt and quench on the learned potential PET-MAD-S 1.6 (with VASP's single points, to correct its pressure), 6 runs (101 atoms): 7,033 to 10,905 s each on 4 vCPUs (AMD EPYC).", "r²SCAN+rVV10 relaxation in VASP, 6 runs (101 atoms): 671 to 7,266 s each on 16 vCPUs (AMD EPYC, Intel Xeon).", "r²SCAN response to a field in VASP, 4 runs (101 atoms): 1,597 to 3,235 s each on 16 vCPUs (AMD EPYC, Intel Xeon).", "r²SCAN+rVV10 force constants in VASP, 4 runs (101 atoms): 789 to 1,309 s each on 16 vCPUs (AMD EPYC, Intel Xeon).", "r²SCAN+rVV10 elastic constants in VASP, 6 runs (101 atoms): 1,544 to 8,328 s each on 16 vCPUs (AMD EPYC, Intel Xeon).", "HSE06 levels in VASP, 4 runs (101 atoms): 378 to 505 s each on 16 vCPUs (AMD EPYC, Intel Xeon).", "r²SCAN optical spectrum in VASP, 4 runs (101 atoms): 919 to 1,739 s each on 16 vCPUs (AMD EPYC, Intel Xeon)."]}